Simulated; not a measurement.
{"material": "amorphous Mg₀.₆Ta₀.₄O₁.₆ on 4H-SiC", "family": "amorphous insulators on GaN and silicon carbide", "design": {"channel": "4H-SiC", "host": "Mg", "guest": "Ta", "share": 0.4, "nitrogen": 0}, "what": "one periodic stack of amorphous Mg₀.₆Ta₀.₄O₁.₆ and 4H-SiC(0001), with two interfaces", "formula": "Mg24Ta16C120H24O76Si120", "method": "Quenched from the melt with the learned potential PET-MAD, and partly relaxed in r²SCAN with the channel's inner planes held. The barriers use this stack's line-up, HSE06 edges for the channel, and dielectric-dependent PBE0 edges for the vibrating glass. The channel is two mirrored halves, whose backs are capped with hydrogen and face each other across a gap.", "check_against_measurements": {"summary": "Barriers for holes were compared with 18 photoemission values from three groups, mostly of simple oxides on GaN. A change of insulator within one group's values was 0.63 eV off, against 1.03 eV for predicting no change, but among the metal oxides alone it was hardly better than predicting no change. Barriers for electrons failed the same check (1.6 eV off, no better than no change), and oxynitrides, the interface's own dipole and the other properties are unchecked.", "properties": {"barrier for holes": {"bar": "missed, with an error in a change of 0.63 eV, where 0.5 was allowed and predicting no change gives 1.03", "least_change_taken_as_resolved": "0.65 eV"}}, "failed": {"barrier for electrons": "an error in a change of 1.63 eV, against a bar of 0.50 and 1.60 for predicting no change"}}, "known_limit": "Against 12 measured cases on GaN and SiC, ten of this method's conduction edges were within about 0.8 eV, as often high as low. MgO's was about 3 eV too low, and that of an oxide of Al and Ti 1.5 eV too high. So a change in the barrier for electrons between insulators was no better than predicting none.", "caveats": ["By our own rule, a cell is partly crystallised if its cations' strongest Bragg peak is over half a perfect crystal's. Glassy ones have 0.15 to 0.4 of it, and some lie between.", "The hybrid's gaps of these glasses can miss those of real films by about 2 eV either way. Silica's is 9.9 eV against a measured 8.9 (Afanas'ev and Stesmans, 2000), and MgO's barriers on GaN are 2.3 eV for holes and 0.1 for electrons, against a measured 1.2 and 2.8 (Supardan and colleagues, 2019)."], "why_null": "On GaN, this method put the conduction edge about 3 eV too low for MgO, and 1.5 eV too high for an oxide of Al and Ti, so it gives no barrier for electrons for insulators like those.", "quench_ps": 14.1, "partly_crystallised": false, "strongest_bragg_peak_of_the_cations": 0.272, "barriers_ev": {"electrons": null, "holes": 3.185}, "r2scan_gap_at_one_k_point_ev": 2.142, "largest_force_left_ev_angstrom": 0.138, "structure_from_learned_potential": {"lattice_angstrom": [[9.228, 5.328, 0.0], [-9.228, 5.328, 0.0], [0.0, 0.0, 45.509]], "sites_fractional": [["Si", 0.0003, 0.4999, 0.6015], ["Si", 0.1689, 0.8356, 0.6027], ["Si", 0.0024, 0.0001, 0.6015], ["Si", 0.1649, 0.3348, 0.6029], ["Si", 0.3357, 0.6674, 0.6035], ["Si", 0.3336, 0.1683, 0.602], ["Si", 0.4981, 0.4998, 0.6035], ["Si", 0.6703, 0.8352, 0.6014], ["Si", 0.5033, 0.0024, 0.602], ["Si", 0.6647, 0.3347, 0.6036], ["Si", 0.8344, 0.6684, 0.602], ["Si", 0.8324, 0.1661, 0.6018], ["C", 0.1686, 0.6684, 0.5892], ["C", 0.3354, 0.0017, 0.5887], ["C", 0.1671, 0.1672, 0.5885], ["C", 0.334, 0.5012, 0.5887], ["C", 0.5027, 0.8352, 0.5887], ["C", 0.4993, 0.3347, 0.5888], ["C", 0.6663, 0.6662, 0.5888], ["C", 0.836, 0.0007, 0.588], ["C", 0.667, 0.1696, 0.5884], ["C", 0.8325, 0.5006, 0.5891], ["C", 0.0016, 0.833, 0.5882], ["C", 0.9984, 0.333, 0.5883], ["Si", 0.1672, 0.667, 0.5473], ["Si", 0.3338, 0.0004, 0.547], ["Si", 0.1668, 0.1669, 0.547], ["Si", 0.3336, 0.5003, 0.5474], ["Si", 0.5004, 0.8335, 0.547], ["Si", 0.4996, 0.3336, 0.5472], ["Si", 0.6661, 0.6662, 0.547], ["Si", 0.8339, 0.0002, 0.5466], ["Si", 0.6666, 0.1674, 0.547], ["Si", 0.8328, 0.4999, 0.5472], ["Si", 0.0003, 0.8331, 0.5468], ["Si", 0.9997, 0.3332, 0.5469], ["C", 0.1667, 0.5, 0.5331], ["C", 0.3333, 0.8333, 0.5331], ["C", 0.1667, 1.0, 0.5331], ["C", 0.3333, 0.3333, 0.5331], ["C", 0.5, 0.6667, 0.5331], ["C", 0.5, 0.1667, 0.5331], ["C", 0.6667, 0.5, 0.5331], ["C", 0.8333, 0.8333, 0.5331], ["C", 0.6667, 1.0, 0.5331], ["C", 0.8333, 0.3333, 0.5331], ["C", 0.0, 0.6667, 0.5331], ["C", 0.0, 0.1667, 0.5331], ["Si", 0.1667, 0.5, 0.4915], ["Si", 0.3333, 0.8333, 0.4915], ["Si", 0.1667, 1.0, 0.4915], ["Si", 0.3333, 0.3333, 0.4915], ["Si", 0.5, 0.6667, 0.4915], ["Si", 0.5, 0.1667, 0.4915], ["Si", 0.6667, 0.5, 0.4915], ["Si", 0.8333, 0.8333, 0.4915], ["Si", 0.6667, 1.0, 0.4915], ["Si", 0.8333, 0.3333, 0.4915], ["Si", 0.0, 0.6667, 0.4915], ["Si", 0.0, 0.1667, 0.4915], ["C", 0.1667, 0.6667, 0.4777], ["C", 0.3333, 0.0, 0.4777], ["C", 0.1667, 0.1667, 0.4777], ["C", 0.3333, 0.5, 0.4777], ["C", 0.5, 0.8333, 0.4777], ["C", 0.5, 0.3333, 0.4777], ["C", 0.6667, 0.6667, 0.4777], ["C", 0.8333, 0.0, 0.4777], ["C", 0.6667, 0.1667, 0.4777], ["C", 0.8333, 0.5, 0.4777], ["C", 0.0, 0.8333, 0.4777], ["C", 0.0, 0.3333, 0.4777], ["Si", 0.1667, 0.6667, 0.4362], ["Si", 0.3333, 0.0, 0.4362], ["Si", 0.1667, 0.1667, 0.4362], ["Si", 0.3333, 0.5, 0.4362], ["Si", 0.5, 0.8333, 0.4362], ["Si", 0.5, 0.3333, 0.4362], ["Si", 0.6667, 0.6667, 0.4362], ["Si", 0.8333, 0.0, 0.4362], ["Si", 0.6667, 0.1667, 0.4362], ["Si", 0.8333, 0.5, 0.4362], ["Si", 0.0, 0.8333, 0.4362], ["Si", 0.0, 0.3333, 0.4362], ["C", 1.0, 0.5, 0.4225], ["C", 0.1667, 0.8333, 0.4225], ["C", 0.0, 0.0, 0.4225], ["C", 0.1667, 0.3333, 0.4225], ["C", 0.3333, 0.6667, 0.4225], ["C", 0.3333, 0.1667, 0.4225], ["C", 0.5, 0.5, 0.4225], ["C", 0.6667, 0.8333, 0.4225], ["C", 0.5, 1.0, 0.4225], ["C", 0.6667, 0.3333, 0.4225], ["C", 0.8333, 0.6667, 0.4225], ["C", 0.8333, 0.1667, 0.4225], ["Si", 1.0, 0.5, 0.3809], ["Si", 0.1667, 0.8333, 0.3809], ["Si", 0.0, 0.0, 0.3809], ["Si", 0.1667, 0.3333, 0.3809], ["Si", 0.3333, 0.6667, 0.3809], ["Si", 0.3333, 0.1667, 0.3809], ["Si", 0.5, 0.5, 0.3809], ["Si", 0.6667, 0.8333, 0.3809], ["Si", 0.5, 1.0, 0.3809], ["Si", 0.6667, 0.3333, 0.3809], ["Si", 0.8333, 0.6667, 0.3809], ["Si", 0.8333, 0.1667, 0.3809], ["C", 0.1667, 0.6667, 0.367], ["C", 0.3333, 0.0, 0.367], ["C", 0.1667, 0.1667, 0.367], ["C", 0.3333, 0.5, 0.367], ["C", 0.5, 0.8333, 0.367], ["C", 0.5, 0.3333, 0.367], ["C", 0.6667, 0.6667, 0.367], ["C", 0.8333, 0.0, 0.367], ["C", 0.6667, 0.1667, 0.367], ["C", 0.8333, 0.5, 0.367], ["C", 0.0, 0.8333, 0.367], ["C", 0.0, 0.3333, 0.367], ["H", 0.1667, 0.6667, 0.3435], ["H", 0.3333, 0.0, 0.3435], ["H", 0.1667, 0.1667, 0.3435], ["H", 0.3333, 0.5, 0.3435], ["H", 0.5, 0.8333, 0.3435], ["H", 0.5, 0.3333, 0.3435], ["H", 0.6667, 0.6667, 0.3435], ["H", 0.8333, 0.0, 0.3435], ["H", 0.6667, 0.1667, 0.3435], ["H", 0.8333, 0.5, 0.3435], ["H", 0.0, 0.8333, 0.3435], ["H", 0.0, 0.3333, 0.3435], ["Si", 0.0005, 0.5041, 0.0006], ["Si", 0.1682, 0.8353, 1.0], ["Si", 0.0003, 0.0032, 0.0001], ["Si", 0.1641, 0.3338, 0.0002], ["Si", 0.3335, 0.6705, 0.9995], ["Si", 0.3316, 0.1694, 0.9995], ["Si", 0.5, 0.5012, 0.9996], ["Si", 0.6678, 0.8362, 0.0003], ["Si", 0.5016, 0.0032, 0.9994], ["Si", 0.6675, 0.3349, 0.9989], ["Si", 0.8339, 0.6677, 0.9992], ["Si", 0.8334, 0.1697, 0.001], ["C", 0.1671, 0.6688, 0.0139], ["C", 0.3341, 0.0025, 0.0133], ["C", 0.1662, 0.1694, 0.0141], ["C", 0.3328, 0.502, 0.0127], ["C", 0.5, 0.8355, 0.0135], ["C", 0.5004, 0.335, 0.0131], ["C", 0.667, 0.6677, 0.0134], ["C", 0.8339, 0.0029, 0.0142], ["C", 0.6664, 0.1683, 0.0138], ["C", 0.8334, 0.5018, 0.0135], ["C", 0.0009, 0.8351, 0.0132], ["C", 0.0001, 0.3371, 0.0141], ["Si", 0.1667, 0.6671, 0.0554], ["Si", 0.3335, 0.0005, 0.055], ["Si", 0.1666, 0.1671, 0.0554], ["Si", 0.3333, 0.5004, 0.0549], ["Si", 0.4999, 0.8338, 0.0551], ["Si", 0.5002, 0.3337, 0.0549], ["Si", 0.6667, 0.6665, 0.0551], ["Si", 0.8334, 0.0005, 0.0554], ["Si", 0.6663, 0.1668, 0.0552], ["Si", 0.8332, 0.5003, 0.0551], ["Si", 0.0002, 0.8335, 0.055], ["Si", 0.0, 0.334, 0.0556], ["C", 0.1667, 0.5, 0.069], ["C", 0.3333, 0.8333, 0.069], ["C", 0.1667, 1.0, 0.069], ["C", 0.3333, 0.3333, 0.069], ["C", 0.5, 0.6667, 0.069], ["C", 0.5, 0.1667, 0.069], ["C", 0.6667, 0.5, 0.069], ["C", 0.8333, 0.8333, 0.069], ["C", 0.6667, 1.0, 0.069], ["C", 0.8333, 0.3333, 0.069], ["C", 0.0, 0.6667, 0.069], ["C", 0.0, 0.1667, 0.069], ["Si", 0.1667, 0.5, 0.1107], ["Si", 0.3333, 0.8333, 0.1107], ["Si", 0.1667, 1.0, 0.1107], ["Si", 0.3333, 0.3333, 0.1107], ["Si", 0.5, 0.6667, 0.1107], ["Si", 0.5, 0.1667, 0.1107], ["Si", 0.6667, 0.5, 0.1107], ["Si", 0.8333, 0.8333, 0.1107], ["Si", 0.6667, 1.0, 0.1107], ["Si", 0.8333, 0.3333, 0.1107], ["Si", 0.0, 0.6667, 0.1107], ["Si", 0.0, 0.1667, 0.1107], ["C", 0.1667, 0.6667, 0.1245], ["C", 0.3333, 0.0, 0.1245], ["C", 0.1667, 0.1667, 0.1245], ["C", 0.3333, 0.5, 0.1245], ["C", 0.5, 0.8333, 0.1245], ["C", 0.5, 0.3333, 0.1245], ["C", 0.6667, 0.6667, 0.1245], ["C", 0.8333, 0.0, 0.1245], ["C", 0.6667, 0.1667, 0.1245], ["C", 0.8333, 0.5, 0.1245], ["C", 0.0, 0.8333, 0.1245], ["C", 0.0, 0.3333, 0.1245], ["Si", 0.1667, 0.6667, 0.166], ["Si", 0.3333, 0.0, 0.166], ["Si", 0.1667, 0.1667, 0.166], ["Si", 0.3333, 0.5, 0.166], ["Si", 0.5, 0.8333, 0.166], ["Si", 0.5, 0.3333, 0.166], ["Si", 0.6667, 0.6667, 0.166], ["Si", 0.8333, 0.0, 0.166], ["Si", 0.6667, 0.1667, 0.166], ["Si", 0.8333, 0.5, 0.166], ["Si", 0.0, 0.8333, 0.166], ["Si", 0.0, 0.3333, 0.166], ["C", 1.0, 0.5, 0.1797], ["C", 0.1667, 0.8333, 0.1797], ["C", 0.0, 0.0, 0.1797], ["C", 0.1667, 0.3333, 0.1797], ["C", 0.3333, 0.6667, 0.1797], ["C", 0.3333, 0.1667, 0.1797], ["C", 0.5, 0.5, 0.1797], ["C", 0.6667, 0.8333, 0.1797], ["C", 0.5, 1.0, 0.1797], ["C", 0.6667, 0.3333, 0.1797], ["C", 0.8333, 0.6667, 0.1797], ["C", 0.8333, 0.1667, 0.1797], ["Si", 1.0, 0.5, 0.2213], ["Si", 0.1667, 0.8333, 0.2213], ["Si", 0.0, 0.0, 0.2213], ["Si", 0.1667, 0.3333, 0.2213], ["Si", 0.3333, 0.6667, 0.2213], ["Si", 0.3333, 0.1667, 0.2213], ["Si", 0.5, 0.5, 0.2213], ["Si", 0.6667, 0.8333, 0.2213], ["Si", 0.5, 1.0, 0.2213], ["Si", 0.6667, 0.3333, 0.2213], ["Si", 0.8333, 0.6667, 0.2213], ["Si", 0.8333, 0.1667, 0.2213], ["C", 0.1667, 0.6667, 0.2352], ["C", 0.3333, 0.0, 0.2352], ["C", 0.1667, 0.1667, 0.2352], ["C", 0.3333, 0.5, 0.2352], ["C", 0.5, 0.8333, 0.2352], ["C", 0.5, 0.3333, 0.2352], ["C", 0.6667, 0.6667, 0.2352], ["C", 0.8333, 0.0, 0.2352], ["C", 0.6667, 0.1667, 0.2352], ["C", 0.8333, 0.5, 0.2352], ["C", 0.0, 0.8333, 0.2352], ["C", 0.0, 0.3333, 0.2352], ["H", 0.1667, 0.6667, 0.2587], ["H", 0.3333, 0.0, 0.2587], ["H", 0.1667, 0.1667, 0.2587], ["H", 0.3333, 0.5, 0.2587], ["H", 0.5, 0.8333, 0.2587], ["H", 0.5, 0.3333, 0.2587], ["H", 0.6667, 0.6667, 0.2587], ["H", 0.8333, 0.0, 0.2587], ["H", 0.6667, 0.1667, 0.2587], ["H", 0.8333, 0.5, 0.2587], ["H", 0.0, 0.8333, 0.2587], ["H", 0.0, 0.3333, 0.2587], ["Mg", 0.8093, 0.5023, 0.9376], ["Ta", 0.266, 0.7298, 0.7768], ["O", 0.6733, 0.8406, 0.9648], ["Ta", 0.8377, 0.8282, 0.6666], ["O", 0.0053, 0.8624, 0.6875], ["Ta", 0.1888, 0.6929, 0.9341], ["O", 0.5196, 0.8457, 0.6826], ["O", 0.048, 0.7133, 0.9093], ["Ta", 0.6742, 0.0157, 0.6669], ["Ta", 0.1702, 0.2232, 0.7675], ["O", 0.3762, 0.4984, 0.6955], ["O", 0.8321, 0.9955, 0.6852], ["O", 0.4026, 0.7432, 0.7495], ["O", 0.3312, 0.1681, 0.639], ["O", 0.0223, 0.3135, 0.8521], ["O", 0.3473, 0.6777, 0.639], ["Mg", 0.3395, 0.021, 0.9405], ["O", 0.8132, 0.1456, 0.6371], ["O", 0.1808, 0.6593, 0.6917], ["O", 0.1404, 0.6101, 0.8158], ["Mg", 0.6486, 0.1761, 0.9357], ["O", 0.2623, 0.4091, 0.7467], ["O", 0.6791, 0.1922, 0.8598], ["O", 0.6869, 0.9851, 0.7807], ["Ta", 0.5056, 0.5133, 0.922], ["O", 0.477, 0.1401, 0.9096], ["O", 0.1804, 0.8289, 0.9635], ["O", 0.3489, 0.8334, 0.9149], ["O", 0.2518, 0.8637, 0.8543], ["O", 0.148, 0.5073, 0.9185], ["Mg", 0.1529, 0.1571, 0.941], ["O", 0.6945, 0.473, 0.8279], ["Ta", 0.3299, 0.7429, 0.8451], ["Ta", 0.0422, 0.8723, 0.8876], ["Mg", 0.495, 0.6617, 0.6653], ["O", 0.0072, 0.5106, 0.9634], ["O", 0.6767, 0.3368, 0.9634], ["O", 0.5447, 0.1577, 0.7989], ["O", 0.8472, 0.2731, 0.7445], ["O", 0.1863, 0.1689, 0.6865], ["Mg", 0.3305, 0.8216, 0.6657], ["O", 0.842, 0.1888, 0.9647], ["O", 0.1801, 0.8529, 0.6388], ["O", 0.0042, 0.9833, 0.6378], ["O", 0.2645, 0.9057, 0.7843], ["Ta", 0.7124, 0.1679, 0.7716], ["O", 0.4924, 0.4973, 0.9632], ["Mg", 0.337, 0.1756, 0.8876], ["O", 0.1182, 0.5888, 0.7561], ["Ta", 0.442, 0.4231, 0.7263], ["O", 0.8346, 0.6679, 0.9632], ["O", 0.5211, 0.8713, 0.8576], ["O", 0.4203, 0.1995, 0.8468], ["O", 0.6845, 0.6762, 0.6847], ["Ta", 0.6058, 0.2677, 0.8335], ["O", 0.8224, 0.3184, 0.8058], ["O", 0.1611, 0.3343, 0.6377], ["Mg", 0.3957, 0.0891, 0.7648], ["Ta", 0.1782, 0.0069, 0.6678], ["Mg", 0.1836, 0.3985, 0.8864], ["O", 0.8192, 0.0072, 0.8511], ["O", 0.652, 0.3371, 0.6393], ["Ta", 0.0133, 0.499, 0.6783], ["O", 0.5098, 0.0063, 0.6386], ["O", 0.9963, 0.0033, 0.9644], ["O", 0.6612, 0.1577, 0.6866], ["O", 0.0276, 0.1109, 0.743], ["O", 0.276, 0.5775, 0.8648], ["O", 0.0882, 0.3194, 0.7932], ["O", 0.5403, 0.3538, 0.7003], ["O", 0.83, 0.6765, 0.6385], ["O", 0.5425, 0.6984, 0.9142], ["Mg", 0.6859, 0.8556, 0.8848], ["O", 0.3324, 0.0029, 0.6848], ["Mg", 0.0169, 0.097, 0.8368], ["O", 0.134, 0.0429, 0.8612], ["O", 0.6337, 0.6785, 0.8602], ["Mg", 0.5313, 0.8528, 0.9391], ["Mg", 0.3096, 0.3462, 0.6616], ["O", 0.3379, 0.3581, 0.9025], ["Mg", 0.7092, 0.3053, 0.7159], ["O", 0.179, 0.017, 0.9142], ["Mg", 0.5106, 0.0102, 0.8857], ["Mg", 0.0103, 0.1674, 0.7025], ["Mg", 0.8311, 0.161, 0.8807], ["Mg", 0.5838, 0.7556, 0.7669], ["O", 0.5721, 0.1483, 0.7444], ["O", 0.6658, 0.509, 0.9113], ["O", 0.8403, 0.3364, 0.9166], ["Ta", 0.7501, 0.6714, 0.8333], ["O", 0.5052, 0.0076, 0.9631], ["O", 0.4968, 0.4984, 0.64], ["O", 0.0239, 0.2213, 0.9099], ["O", 0.3497, 0.2356, 0.7527], ["O", 0.7089, 0.7594, 0.8022], ["Ta", 0.0191, 0.4045, 0.8173], ["Mg", 0.6579, 0.9062, 0.8227], ["Mg", 0.2355, 0.0077, 0.8268], ["O", 0.6833, 0.8402, 0.6382], ["O", 0.1448, 0.3223, 0.964], ["Mg", 0.5059, 0.1752, 0.6643], ["O", 0.3173, 0.164, 0.9641], ["O", 0.6714, 0.014, 0.9088], ["Ta", 0.9874, 0.3298, 0.938], ["O", 0.4165, 0.748, 0.8069], ["O", 0.5696, 0.5781, 0.7473], ["O", 0.9987, 0.4997, 0.6374], ["O", 0.3303, 0.6829, 0.9634], ["O", 0.9377, 0.7695, 0.8491], ["Mg", 0.6839, 0.4984, 0.6667], ["O", 0.8412, 0.4824, 0.6923], ["Mg", 0.8355, 0.8376, 0.9453], ["O", 0.8773, 0.8612, 0.9029], ["O", 0.0413, 0.3614, 0.696], ["O", 0.1507, 0.1112, 0.8024], ["Mg", 0.2395, 0.5589, 0.7235]]}, "structure_after_r2scan": {"lattice_angstrom": [[9.228, 5.328, 0.0], [-9.228, 5.328, 0.0], [0.0, 0.0, 45.509]], "sites_fractional": [["Si", 1.0, 0.5001, 0.6003], ["Si", 0.1689, 0.8352, 0.6027], ["Si", 0.0027, 0.9998, 0.6017], ["Si", 0.1655, 0.3358, 0.6034], ["Si", 0.3359, 0.6669, 0.603], ["Si", 0.3333, 0.1676, 0.6019], ["Si", 0.4984, 0.4996, 0.603], ["Si", 0.6706, 0.8348, 0.6013], ["Si", 0.5036, 0.0021, 0.6021], ["Si", 0.6651, 0.3337, 0.6033], ["Si", 0.8344, 0.668, 0.6017], ["Si", 0.8323, 0.1656, 0.6018], ["C", 0.1689, 0.6686, 0.5889], ["C", 0.3357, 0.0014, 0.5889], ["C", 0.167, 0.1676, 0.5888], ["C", 0.3337, 0.5008, 0.5886], ["C", 0.5031, 0.8352, 0.5887], ["C", 0.4994, 0.3339, 0.5888], ["C", 0.6666, 0.6662, 0.5887], ["C", 0.8365, 0.0006, 0.5882], ["C", 0.6673, 0.1689, 0.5884], ["C", 0.832, 0.5004, 0.5887], ["C", 0.0018, 0.833, 0.5883], ["C", 0.9987, 0.3325, 0.5883], ["Si", 0.1674, 0.6673, 0.5471], ["Si", 0.3339, 0.0003, 0.5471], ["Si", 0.1667, 0.1669, 0.5472], ["Si", 0.3334, 0.5001, 0.5473], ["Si", 0.5006, 0.8336, 0.5471], ["Si", 0.4995, 0.3333, 0.5472], ["Si", 0.6661, 0.6662, 0.547], ["Si", 0.8341, 0.0001, 0.5468], ["Si", 0.6666, 0.1673, 0.547], ["Si", 0.8324, 0.4997, 0.547], ["Si", 0.0004, 0.833, 0.5469], ["Si", 0.9997, 0.3328, 0.5469], ["C", 0.1667, 0.5, 0.5331], ["C", 0.3333, 0.8333, 0.5331], ["C", 0.1667, 1.0, 0.5331], ["C", 0.3333, 0.3333, 0.5331], ["C", 0.5, 0.6667, 0.5331], ["C", 0.5, 0.1667, 0.5331], ["C", 0.6667, 0.5, 0.5331], ["C", 0.8333, 0.8333, 0.5331], ["C", 0.6667, 1.0, 0.5331], ["C", 0.8333, 0.3333, 0.5331], ["C", 0.0, 0.6667, 0.5331], ["C", 0.0, 0.1667, 0.5331], ["Si", 0.1667, 0.5, 0.4915], ["Si", 0.3333, 0.8333, 0.4915], ["Si", 0.1667, 1.0, 0.4915], ["Si", 0.3333, 0.3333, 0.4915], ["Si", 0.5, 0.6667, 0.4915], ["Si", 0.5, 0.1667, 0.4915], ["Si", 0.6667, 0.5, 0.4915], ["Si", 0.8333, 0.8333, 0.4915], ["Si", 0.6667, 1.0, 0.4915], ["Si", 0.8333, 0.3333, 0.4915], ["Si", 0.0, 0.6667, 0.4915], ["Si", 0.0, 0.1667, 0.4915], ["C", 0.1667, 0.6667, 0.4777], ["C", 0.3333, 0.0, 0.4777], ["C", 0.1667, 0.1667, 0.4777], ["C", 0.3333, 0.5, 0.4777], ["C", 0.5, 0.8333, 0.4777], ["C", 0.5, 0.3333, 0.4777], ["C", 0.6667, 0.6667, 0.4777], ["C", 0.8333, 0.0, 0.4777], ["C", 0.6667, 0.1667, 0.4777], ["C", 0.8333, 0.5, 0.4777], ["C", 0.0, 0.8333, 0.4777], ["C", 0.0, 0.3333, 0.4777], ["Si", 0.1667, 0.6667, 0.4362], ["Si", 0.3333, 0.0, 0.4362], ["Si", 0.1667, 0.1667, 0.4362], ["Si", 0.3333, 0.5, 0.4362], ["Si", 0.5, 0.8333, 0.4362], ["Si", 0.5, 0.3333, 0.4362], ["Si", 0.6667, 0.6667, 0.4362], ["Si", 0.8333, 0.0, 0.4362], ["Si", 0.6667, 0.1667, 0.4362], ["Si", 0.8333, 0.5, 0.4362], ["Si", 0.0, 0.8333, 0.4362], ["Si", 0.0, 0.3333, 0.4362], ["C", 1.0, 0.5, 0.4225], ["C", 0.1667, 0.8333, 0.4225], ["C", 0.0, 0.0, 0.4225], ["C", 0.1667, 0.3333, 0.4225], ["C", 0.3333, 0.6667, 0.4225], ["C", 0.3333, 0.1667, 0.4225], ["C", 0.5, 0.5, 0.4225], ["C", 0.6667, 0.8333, 0.4225], ["C", 0.5, 1.0, 0.4225], ["C", 0.6667, 0.3333, 0.4225], ["C", 0.8333, 0.6667, 0.4225], ["C", 0.8333, 0.1667, 0.4225], ["Si", 1.0, 0.5, 0.3809], ["Si", 0.1667, 0.8333, 0.3809], ["Si", 0.0, 0.0, 0.3809], ["Si", 0.1667, 0.3333, 0.3809], ["Si", 0.3333, 0.6667, 0.3809], ["Si", 0.3333, 0.1667, 0.3809], ["Si", 0.5, 0.5, 0.3809], ["Si", 0.6667, 0.8333, 0.3809], ["Si", 0.5, 1.0, 0.3809], ["Si", 0.6667, 0.3333, 0.3809], ["Si", 0.8333, 0.6667, 0.3809], ["Si", 0.8333, 0.1667, 0.3809], ["C", 0.1667, 0.6667, 0.367], ["C", 0.3333, 0.0, 0.367], ["C", 0.1667, 0.1667, 0.367], ["C", 0.3333, 0.5, 0.367], ["C", 0.5, 0.8333, 0.367], ["C", 0.5, 0.3333, 0.367], ["C", 0.6667, 0.6667, 0.367], ["C", 0.8333, 0.0, 0.367], ["C", 0.6667, 0.1667, 0.367], ["C", 0.8333, 0.5, 0.367], ["C", 0.0, 0.8333, 0.367], ["C", 0.0, 0.3333, 0.367], ["H", 0.1667, 0.6667, 0.3435], ["H", 0.3333, 0.0, 0.3435], ["H", 0.1667, 0.1667, 0.3435], ["H", 0.3333, 0.5, 0.3435], ["H", 0.5, 0.8333, 0.3435], ["H", 0.5, 0.3333, 0.3435], ["H", 0.6667, 0.6667, 0.3435], ["H", 0.8333, 0.0, 0.3435], ["H", 0.6667, 0.1667, 0.3435], ["H", 0.8333, 0.5, 0.3435], ["H", 0.0, 0.8333, 0.3435], ["H", 0.0, 0.3333, 0.3435], ["Si", 0.9992, 0.5002, 0.0008], ["Si", 0.1663, 0.8309, 1.0], ["Si", 0.9988, 0.9997, 0.0003], ["Si", 0.1626, 0.3303, 0.0002], ["Si", 0.3318, 0.6662, 0.0], ["Si", 0.3302, 0.1658, 0.9994], ["Si", 0.4982, 0.4973, 0.0001], ["Si", 0.6654, 0.8321, 0.0006], ["Si", 0.4999, 0.9993, 0.9994], ["Si", 0.6652, 0.3305, 0.9991], ["Si", 0.8321, 0.6638, 0.9995], ["Si", 0.8314, 0.1657, 0.0012], ["C", 0.1656, 0.6652, 0.014], ["C", 0.3326, 0.9991, 0.0131], ["C", 0.1652, 0.1664, 0.014], ["C", 0.3312, 0.4986, 0.0129], ["C", 0.4982, 0.8321, 0.0136], ["C", 0.4988, 0.3315, 0.0132], ["C", 0.6654, 0.6644, 0.0136], ["C", 0.8322, 0.9995, 0.0142], ["C", 0.6647, 0.1648, 0.0139], ["C", 0.8321, 0.4982, 0.0134], ["C", 0.9996, 0.8318, 0.0132], ["C", 0.9987, 0.3336, 0.0141], ["Si", 0.1664, 0.6664, 0.0555], ["Si", 0.3332, 0.9999, 0.0549], ["Si", 0.1664, 0.1666, 0.0553], ["Si", 0.3329, 0.4997, 0.055], ["Si", 0.4996, 0.8332, 0.0552], ["Si", 0.4998, 0.3328, 0.0549], ["Si", 0.6665, 0.666, 0.0551], ["Si", 0.8331, 1.0, 0.0555], ["Si", 0.6659, 0.1661, 0.0553], ["Si", 0.833, 0.4996, 0.0551], ["Si", 0.0001, 0.833, 0.055], ["Si", 0.9998, 0.3335, 0.0556], ["C", 0.1667, 0.5, 0.069], ["C", 0.3333, 0.8333, 0.069], ["C", 0.1667, 1.0, 0.069], ["C", 0.3333, 0.3333, 0.069], ["C", 0.5, 0.6667, 0.069], ["C", 0.5, 0.1667, 0.069], ["C", 0.6667, 0.5, 0.069], ["C", 0.8333, 0.8333, 0.069], ["C", 0.6667, 1.0, 0.069], ["C", 0.8333, 0.3333, 0.069], ["C", 0.0, 0.6667, 0.069], ["C", 0.0, 0.1667, 0.069], ["Si", 0.1667, 0.5, 0.1107], ["Si", 0.3333, 0.8333, 0.1107], ["Si", 0.1667, 1.0, 0.1107], ["Si", 0.3333, 0.3333, 0.1107], ["Si", 0.5, 0.6667, 0.1107], ["Si", 0.5, 0.1667, 0.1107], ["Si", 0.6667, 0.5, 0.1107], ["Si", 0.8333, 0.8333, 0.1107], ["Si", 0.6667, 1.0, 0.1107], ["Si", 0.8333, 0.3333, 0.1107], ["Si", 0.0, 0.6667, 0.1107], ["Si", 0.0, 0.1667, 0.1107], ["C", 0.1667, 0.6667, 0.1245], ["C", 0.3333, 0.0, 0.1245], ["C", 0.1667, 0.1667, 0.1245], ["C", 0.3333, 0.5, 0.1245], ["C", 0.5, 0.8333, 0.1245], ["C", 0.5, 0.3333, 0.1245], ["C", 0.6667, 0.6667, 0.1245], ["C", 0.8333, 0.0, 0.1245], ["C", 0.6667, 0.1667, 0.1245], ["C", 0.8333, 0.5, 0.1245], ["C", 0.0, 0.8333, 0.1245], ["C", 0.0, 0.3333, 0.1245], ["Si", 0.1667, 0.6667, 0.166], ["Si", 0.3333, 0.0, 0.166], ["Si", 0.1667, 0.1667, 0.166], ["Si", 0.3333, 0.5, 0.166], ["Si", 0.5, 0.8333, 0.166], ["Si", 0.5, 0.3333, 0.166], ["Si", 0.6667, 0.6667, 0.166], ["Si", 0.8333, 0.0, 0.166], ["Si", 0.6667, 0.1667, 0.166], ["Si", 0.8333, 0.5, 0.166], ["Si", 0.0, 0.8333, 0.166], ["Si", 0.0, 0.3333, 0.166], ["C", 1.0, 0.5, 0.1797], ["C", 0.1667, 0.8333, 0.1797], ["C", 0.0, 0.0, 0.1797], ["C", 0.1667, 0.3333, 0.1797], ["C", 0.3333, 0.6667, 0.1797], ["C", 0.3333, 0.1667, 0.1797], ["C", 0.5, 0.5, 0.1797], ["C", 0.6667, 0.8333, 0.1797], ["C", 0.5, 1.0, 0.1797], ["C", 0.6667, 0.3333, 0.1797], ["C", 0.8333, 0.6667, 0.1797], ["C", 0.8333, 0.1667, 0.1797], ["Si", 1.0, 0.5, 0.2213], ["Si", 0.1667, 0.8333, 0.2213], ["Si", 0.0, 0.0, 0.2213], ["Si", 0.1667, 0.3333, 0.2213], ["Si", 0.3333, 0.6667, 0.2213], ["Si", 0.3333, 0.1667, 0.2213], ["Si", 0.5, 0.5, 0.2213], ["Si", 0.6667, 0.8333, 0.2213], ["Si", 0.5, 1.0, 0.2213], ["Si", 0.6667, 0.3333, 0.2213], ["Si", 0.8333, 0.6667, 0.2213], ["Si", 0.8333, 0.1667, 0.2213], ["C", 0.1667, 0.6667, 0.2352], ["C", 0.3333, 0.0, 0.2352], ["C", 0.1667, 0.1667, 0.2352], ["C", 0.3333, 0.5, 0.2352], ["C", 0.5, 0.8333, 0.2352], ["C", 0.5, 0.3333, 0.2352], ["C", 0.6667, 0.6667, 0.2352], ["C", 0.8333, 0.0, 0.2352], ["C", 0.6667, 0.1667, 0.2352], ["C", 0.8333, 0.5, 0.2352], ["C", 0.0, 0.8333, 0.2352], ["C", 0.0, 0.3333, 0.2352], ["H", 0.1667, 0.6667, 0.2587], ["H", 0.3333, 0.0, 0.2587], ["H", 0.1667, 0.1667, 0.2587], ["H", 0.3333, 0.5, 0.2587], ["H", 0.5, 0.8333, 0.2587], ["H", 0.5, 0.3333, 0.2587], ["H", 0.6667, 0.6667, 0.2587], ["H", 0.8333, 0.0, 0.2587], ["H", 0.6667, 0.1667, 0.2587], ["H", 0.8333, 0.5, 0.2587], ["H", 0.0, 0.8333, 0.2587], ["H", 0.0, 0.3333, 0.2587], ["Mg", 0.8057, 0.4949, 0.9385], ["Ta", 0.2714, 0.7216, 0.7732], ["O", 0.6682, 0.8327, 0.9651], ["Ta", 0.8387, 0.8254, 0.6666], ["O", 0.0067, 0.8595, 0.6874], ["Ta", 0.1844, 0.679, 0.9346], ["O", 0.5198, 0.8426, 0.6826], ["O", 0.0401, 0.6983, 0.9099], ["Ta", 0.6748, 0.0119, 0.6667], ["Ta", 0.1808, 0.1996, 0.7672], ["O", 0.3735, 0.4982, 0.6949], ["O", 0.8308, 0.9909, 0.6859], ["O", 0.4122, 0.7132, 0.7499], ["O", 0.3286, 0.1654, 0.639], ["O", 0.0214, 0.2591, 0.852], ["O", 0.3482, 0.6769, 0.6384], ["Mg", 0.3338, 0.0097, 0.9411], ["O", 0.8123, 0.1439, 0.6373], ["O", 0.1889, 0.6476, 0.69], ["O", 0.1519, 0.6065, 0.81], ["Mg", 0.6437, 0.1672, 0.9356], ["O", 0.2437, 0.3714, 0.7418], ["O", 0.6737, 0.1593, 0.8596], ["O", 0.6937, 0.9702, 0.7819], ["Ta", 0.4957, 0.4936, 0.9227], ["O", 0.4696, 0.1199, 0.9088], ["O", 0.1778, 0.8202, 0.9634], ["O", 0.3415, 0.817, 0.9143], ["O", 0.2601, 0.8528, 0.8491], ["O", 0.145, 0.4963, 0.9171], ["Mg", 0.1501, 0.1501, 0.9412], ["O", 0.6989, 0.448, 0.8288], ["Ta", 0.3218, 0.7213, 0.8427], ["Ta", 0.0284, 0.8543, 0.8894], ["Mg", 0.4956, 0.6593, 0.6643], ["O", 0.0073, 0.5051, 0.9632], ["O", 0.6723, 0.3287, 0.9636], ["O", 0.5655, 0.1418, 0.7997], ["O", 0.8915, 0.214, 0.7453], ["O", 0.1863, 0.1683, 0.6875], ["Mg", 0.3325, 0.8208, 0.6647], ["O", 0.8375, 0.1812, 0.9648], ["O", 0.1805, 0.8519, 0.639], ["O", 0.0049, 0.983, 0.6382], ["O", 0.2941, 0.9075, 0.7749], ["Ta", 0.7574, 0.1641, 0.7739], ["O", 0.4883, 0.4891, 0.9638], ["Mg", 0.3286, 0.155, 0.8874], ["O", 0.1273, 0.5942, 0.7499], ["Ta", 0.4335, 0.4043, 0.7233], ["O", 0.8321, 0.6624, 0.9635], ["O", 0.5033, 0.8258, 0.8607], ["O", 0.4162, 0.1783, 0.8464], ["O", 0.6864, 0.6729, 0.6848], ["Ta", 0.6033, 0.2423, 0.8343], ["O", 0.8691, 0.3058, 0.8062], ["O", 0.1647, 0.3394, 0.6383], ["Mg", 0.4426, 0.0966, 0.7603], ["Ta", 0.1795, 0.0073, 0.6681], ["Mg", 0.1711, 0.3714, 0.8858], ["O", 0.8032, 0.9646, 0.8515], ["O", 0.6546, 0.3341, 0.6391], ["Ta", 0.0173, 0.4951, 0.6761], ["O", 0.5109, 0.0046, 0.6389], ["O", 0.9937, 0.9986, 0.9646], ["O", 0.6623, 0.1509, 0.6882], ["O", 0.0414, 0.0723, 0.7442], ["O", 0.2172, 0.5216, 0.8551], ["O", 0.147, 0.3361, 0.7955], ["O", 0.514, 0.341, 0.6935], ["O", 0.8302, 0.6748, 0.6384], ["O", 0.5264, 0.6757, 0.9146], ["Mg", 0.6705, 0.8221, 0.8849], ["O", 0.3323, 0.0007, 0.6854], ["Mg", 0.0051, 0.067, 0.8376], ["O", 0.1289, 0.0198, 0.862], ["O", 0.6204, 0.6377, 0.8616], ["Mg", 0.5249, 0.8391, 0.9396], ["Mg", 0.3153, 0.3416, 0.6607], ["O", 0.3272, 0.3371, 0.9029], ["Mg", 0.7943, 0.2955, 0.7153], ["O", 0.1694, 0.0012, 0.9151], ["Mg", 0.5039, 0.985, 0.8862], ["Mg", 0.0085, 0.1584, 0.7073], ["Mg", 0.8267, 0.1254, 0.8802], ["Mg", 0.5947, 0.7308, 0.7651], ["O", 0.6439, 0.2011, 0.7474], ["O", 0.6571, 0.4923, 0.9123], ["O", 0.8355, 0.3298, 0.9172], ["Ta", 0.7427, 0.6436, 0.8345], ["O", 0.5017, 0.9996, 0.963], ["O", 0.4977, 0.4984, 0.6394], ["O", 0.0134, 0.2039, 0.911], ["O", 0.3625, 0.2232, 0.753], ["O", 0.6959, 0.7273, 0.8033], ["Ta", 0.064, 0.3991, 0.821], ["Mg", 0.6447, 0.8766, 0.8222], ["Mg", 0.2377, 0.0036, 0.8272], ["O", 0.684, 0.8392, 0.6383], ["O", 0.1423, 0.3177, 0.9639], ["Mg", 0.5113, 0.1785, 0.6659], ["O", 0.3163, 0.1584, 0.9638], ["O", 0.6653, 0.9916, 0.9088], ["Ta", 0.9815, 0.3198, 0.9379], ["O", 0.4253, 0.7523, 0.8071], ["O", 0.5657, 0.5503, 0.7456], ["O", 0.9953, 0.5005, 0.6361], ["O", 0.3266, 0.6744, 0.9635], ["O", 0.9283, 0.7475, 0.8515], ["Mg", 0.6855, 0.494, 0.6663], ["O", 0.8497, 0.4808, 0.6922], ["Mg", 0.8316, 0.8324, 0.9467], ["O", 0.8642, 0.8445, 0.9042], ["O", 0.0011, 0.3348, 0.6951], ["O", 0.1435, 0.0903, 0.8037], ["Mg", 0.2539, 0.5555, 0.7215]]}, "definitions": "The barrier for holes is the channel's valence edge less the insulator's, and that for electrons is the insulator's conduction edge less the channel's. By our own rule, the glass's valence edge passes over one filled level for every 20 anions, which in oxides usually puts it 0.2 to 0.7 eV under the highest, and with nitrogen can put it further. Its conduction edge passes over up to as many empty levels that are spread over fewer than ten atoms.", "run_times": ["r²SCAN and HSE06 on the channel's crystal (8 atoms): 8 s on 16 vCPUs (Intel Xeon).", "melt, quench and vibrations of the glass with PET-MAD, 6 runs (117 atoms): 2,294 to 2,632 s each on 4 vCPUs (AMD EPYC).", "r²SCAN relaxation of the glass in the DFT code, 6 runs (117 atoms): 145 to 915 s each on 16 vCPUs (AMD EPYC, Intel Xeon).", "levels of the glass in the DFT code, once with HSE06 and twice with dielectric-dependent PBE0, 6 runs (117 atoms): 263 to 670 s each on 16 vCPUs (AMD EPYC, Intel Xeon).", "melt and quench of the insulator on the channel with PET-MAD, 10 runs (284 atoms): 1,357 to 2,039 s each on 16 vCPUs (AMD EPYC).", "r²SCAN relaxation of the stack in the DFT code, 10 runs (380 atoms): 236 to 655 s each on 16 vCPUs (Intel Xeon)."]}